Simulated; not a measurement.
{"formula": "Zr2CoCu", "space_group": "P4/mmm", "property": "optical response and colour of a metal", "method": {"name": "r²SCAN", "program": "dft", "known_error": "In our tests on 21 metals, its reflectance near 633 nm missed the measured one by 4 percentage points in the median, but by 19 to 28 in copper, TiN and AuAl₂, and in an earlier test by 38 in VN."}, "notes": ["The spectrum is that of independent particles, without local fields or spin–orbit coupling. The free electrons' damping isn't calculated, but taken as 0.1 eV. The transitions between bands are smeared by 0.1 eV, and their lifetimes, which would smooth peaks and dips, are left out.", "A reflectance is a flat surface's at normal incidence, and the colour is that of its mirror reflection in daylight. They and ε are means over polarisations. The film is free-standing and has that mean ε, and the sunlight is AM1.5G. The sphere is far smaller than the wavelength, and a value for a range is a mean over photon energy. The dip is the lowest clear local minimum from 390 to 750 nm, and its place is only rough.", "r²SCAN puts the filled d bands of Cu too high, so any transitions from them begin too low, in a true metal by some tenths of an eV. These are the figures of the magnetic order that is given, and can change much with that order. The plasma energy and colour can be far off if the moments are false.", "The lowest plasmon is taken as the first energy at which ε₁ rises through zero with an ε₂ under 2, or under 5 if that zero is sharp. The strongest peak of energy loss can lie far higher. Over 8 eV ε₁ often grazes zero, so the plasmon can be many eV wide, and another zero could have counted. Its energy hasn't been tested against measurement.", "The remaining notes are on the crystal's structure and ground state.", "r²SCAN puts the magnetic metals Cr, Fe and Co too low in energy beside many of their compounds, so one that has been made can seem unstable, most of all where that element is among its competing phases.", "r²SCAN can give a metal moments that are too large, or that the real one lacks, and can choose the wrong order."], "structure": {"cell": {"a": 3.231, "c": 6.504}, "sites": [["Zr", "2g", 0, 0, 0.2454], ["Co", "1c", 0.5, 0.5, 0], ["Cu", "1d", 0.5, 0.5, 0.5]], "relaxed_in": "r²SCAN", "starting_structure": "a calculated one from the Alexandria database"}, "values": {"unscreened_plasma_energy_of_free_electrons_eV": 4.54, "polarisation_of_plasmon_and_onset": "none, as they are those of the mean ε", "lowest_plasmon_eV": 14.42, "interband_onset_eV": null, "reflectance_percent": {"450 nm": 40, "550 nm": 43, "633 nm": 47, "650 nm": 48}, "permittivity_at_633_nm": {"ε1": 0.28, "ε2": 14}, "dip_in_reflectance": {"wavelength_nm": 480, "reflectance_percent": 39}, "interband_ε2": {"0.5 eV": 45, "0.75 eV": 41, "1 eV": 30, "1.25 eV": 22, "1.5 eV": 16, "2 eV": 13, "3 eV": 15, "5 eV": 10}, "colour_CIELAB": {"L*": 72, "a*": 3, "b*": 3, "C*": 5}, "sunlight_absorbed_by_an_opaque_piece_percent": 45, "daylight_through_a_10_nm_film_percent": 34, "width_of_hyperbolic_range_eV": 0.0, "absorption_of_a_small_sphere_in_water_um2_per_um3": {"400 to 700 nm": 15, "700 to 1350 nm": 7.0}, "mean_interband_ε2_from_800_to_2500_nm": 30}, "ground_state": {"method": "r²SCAN", "program": "dft", "energy_above_hull_meV_per_atom": 39, "magnetic_order": "ferrimagnetic"}, "notes_on_the_results": {"notes": ["The free electrons' plasma energy is 4.54 eV (4.5 across c and 4.6 along c). The mean ε₁ first rises through zero at 1.93 eV, but with an ε₂ of 14 that is too damped to count as a plasmon. The lowest zero that is sharp, or has little loss, is the plasmon at 14.42 eV.", "Up to 8 eV, the mean ε₂ of the transitions between bands has a local peak of 17 at 3.4 eV. It is already over 1 at 0.3 eV, the lowest energy that is looked at, so no onset is given. A clear window, in which it stays under 1 just above the plasmon, is looked for only where the plasmon lies under 5 eV.", "At 633 nm, depending on the polarisation, it reflects 46% across c and 49% along c, a contrast of 3 points.", "The absorption of a small sphere of it in water has no strong, clear peak between 0.5 and 5 eV, but rises to 52 μm² per μm³ by 5 eV. The sphere's plasmon needs ε₁ near −3.5 and a small ε₂.", "From 3.48 eV to 3.97 eV, ε₁ is negative for one polarisation and positive for another, and that is the widest of several such stretches. But to count as hyperbolic it has to be larger in size than ε₂ in both, and no such range is 0.05 eV wide. Within that stretch it comes nearest at 3.79 eV, where ε is 0.92 + 14i across c and −0.91 + 14i along c."]}, "run_times": {"this_property": ["r²SCAN single point with independent-particle optics (4 atoms, 3,600 k-points, 1,800-point k-mesh for the optics, 68 bands, k·p interpolation between the k-points, spin-polarised): 3.1 min on 4 vCPUs (Intel Xeon)."]}}